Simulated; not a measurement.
{"formula": "Sc11Nb3O24", "space_group": "P1", "property": "point defect", "of": {"defect": "Mg on Sc's site", "site": ["Sc", "1a", 0.02, 0.7955, 0.6767]}, "method": {"name": "HSE06 supercell at one k-point, with the atoms held where r²SCAN left them after a search in PBEsol, and corrected for its size", "program": "VASP 6.6.1, with our DFT code for the band gap and the permittivities, and pydefect 0.10.1 for the correction", "known_error": "Only two deep acceptors' levels were checked, which were 0.06 and 0.13 eV deeper than measured; it binds localised holes less deeply than our study in r²SCAN, by up to 2 eV in the widest gaps."}, "notes": ["This Mg has no valence electron left to give once the defect's charge is −1, so at +1 the further holes are on the host's atoms. Only the nearest neighbours are listed, so longer bonds may be left out.", "In such a compound of Nb, HSE06's gap may be too wide as well as too narrow, and the levels' depths err with it.", "The remaining notes are on the crystal's structure and ground state.", "In a wide-gap oxide of Ti, V, Nb, Ta, Mo or W, the gap in r²SCAN is typically 0 to 15% below the measured edge of absorption, by our tests."], "caution": "Some of these results are doubtful; see the notes after them.", "values": {"host_band_gap_eV": 4.8, "stable_charges": [2, 1, -1], "transition_levels": [{"charges": "+2/+1", "above_valence_band_eV": 0.74, "below_conduction_band_eV": 4.06}, {"charges": "+1/-1", "above_valence_band_eV": 1.01, "below_conduction_band_eV": 3.79}]}, "structure": {"cell": {"a": 7.866, "b": 7.887, "c": 7.921, "alpha": 71.33, "beta": 72.25, "gamma": 72.31}, "sites": [["Sc", "1a", 0, 0, 0], ["Sc", "1a", 0.02, 0.7955, 0.6767], ["Sc", "1a", 0.1776, 0.3567, 0.8835], ["Sc", "1a", 0.2123, 0.1602, 0.5556], ["Sc", "1a", 0.3159, 0.971, 0.2177], ["Sc", "1a", 0.4994, 0.4954, 0.4864], ["Sc", "1a", 0.5347, 0.2833, 0.176], ["Sc", "1a", 0.6789, 0.8613, 0.3817], ["Sc", "1a", 0.7099, 0.6495, 0.0634], ["Sc", "1a", 0.8231, 0.4649, 0.7112], ["Sc", "1a", 0.8914, 0.1789, 0.3511], ["Nb", "1a", 0.0995, 0.5815, 0.2858], ["Nb", "1a", 0.3928, 0.6759, 0.8419], ["Nb", "1a", 0.6062, 0.0791, 0.7762], ["O", "1a", 0.0194, 0.2416, 0.7842], ["O", "1a", 0.0208, 0.3498, 0.4033], ["O", "1a", 0.0982, 0.1642, 0.1095], ["O", "1a", 0.1123, 0.9897, 0.4583], ["O", "1a", 0.1904, 0.8041, 0.1544], ["O", "1a", 0.2032, 0.8935, 0.7818], ["O", "1a", 0.2502, 0.5063, 0.0333], ["O", "1a", 0.2794, 0.5882, 0.6887], ["O", "1a", 0.3298, 0.4332, 0.3643], ["O", "1a", 0.3787, 0.2137, 0.6912], ["O", "1a", 0.4371, 0.0641, 0.3713], ["O", "1a", 0.4749, 0.1511, 0.0073], ["O", "1a", 0.52, 0.7443, 0.285], ["O", "1a", 0.5157, 0.8382, 0.8952], ["O", "1a", 0.588, 0.6626, 0.6169], ["O", "1a", 0.6056, 0.4887, 0.9466], ["O", "1a", 0.6918, 0.3027, 0.6441], ["O", "1a", 0.6911, 0.4024, 0.2686], ["O", "1a", 0.742, 0.9841, 0.5552], ["O", "1a", 0.7774, 0.0793, 0.1919], ["O", "1a", 0.8303, 0.9384, 0.8685], ["O", "1a", 0.8809, 0.7072, 0.1903], ["O", "1a", 0.9333, 0.5636, 0.8676], ["O", "1a", 0.9698, 0.6586, 0.5079]], "relaxed_in": "r²SCAN", "starting_structure": "a calculated one from the Materials Project"}, "ground_state": {"method": "r²SCAN", "program": "our DFT code", "energy_above_hull_meV_per_atom": 8, "magnetic_order": "none"}, "notes_on_the_results": {"notes": ["Charges from +3 to −1 were calculated, in a supercell of 114 atoms whose images lie 9.3 Å apart. There, at one mean-value k-point, away from Γ, VASP relaxed 17 defect structures with PBEsol, and then, with r²SCAN, the best at each charge that the defect held. A relaxation stops, often at its first step in the second functional, once it is predicted to gain under 4 meV more in the first or 8 meV in the second, and that gain is counted. One that runs out of steps may have up to 50 meV left. The size correction (after Kumagai and Oba) uses a static permittivity of 25 to 35 by axis. Of three sites it is on the one that is lowest at a charge of −1, by 0.06 and 0.10 eV in PBEsol. Its other charges were started only there, and on another site its levels may differ. Of the eleven sites that Sc has, only three were calculated.", "VASP then ran HSE06 on four of the defect's structures and on the perfect cell, with the atoms held. Those are the states that were stable in r²SCAN or might become so, and the hybrid hasn't tested any other charge. The valence-band top is the perfect cell's highest level, moved by r²SCAN's step from its k-point to the true top, and the gap of 4.8 eV is HSE06's by our DFT code.", "As the Fermi level rises through the gap, the defect's charge goes from +2 to +1, then −1. (+2/+1) lies 0.74 eV above the valence-band top and 4.06 eV below the conduction-band bottom. (+1/−1) lies 1.01 eV above the valence-band top and 3.79 eV below the conduction-band bottom. It takes more than one electron at once (negative U), and there the charge 0 lies 0.17 eV higher.", "Counting from the valence-band top, the study from r²SCAN's energies, in the same gap, has (+2/+1) at 0.79 eV; (+1/0) at 0.80 eV; (0/−1) at 0.93 eV. That study's energy at a charge of 0 isn't plain r²SCAN's, whose self-interaction tends to spread a carrier. The trapped hole's energy is taken from its orbital, as calculated in the same structure without that carrier.", "At a charge of −1, it has 6 O at 1.99 to 2.32 Å, where Sc had 6 O at 2.02 to 2.28 Å. At a charge of +1, it has 6 O at 1.92 to 2.36 Å, where Sc had 7 O at 2.02 to 2.51 Å (of which 1 O is now 2.56 Å away), and lies 0.3 Å off the site, and one O atom has moved 0.9 Å off its site, and two O have formed a bond of 1.49 Å. At a charge of +2, with one unpaired electron and 81% of the atoms' spin on two O, it has 6 O at 1.95 to 2.30 Å, where Sc had 6 O at 2.02 to 2.28 Å (of which 1 O is now 2.76 Å away), and lies 0.4 Å off the site, and one O atom has moved 1.1 Å off its site, and two O have formed a bond of 1.38 Å.", "At a charge of +2, HSE06 leaves a force of 2.1 eV/Å, net of any in the perfect cell, on an atom, so that state might gain up to some tenths of an eV by relaxing. With self-interaction taken out, the study in r²SCAN traps a hole 0.93 eV from the valence-band top, at a charge of 0. Methods can differ by half an eV or more on such a carrier, even on one structure."]}, "run_times": {"this_property": ["Our DFT code, r²SCAN single point (38 atoms, 3×3×3 k-mesh): 71 s on 4 vCPUs (AMD EPYC).", "Our DFT code, HSE06 single point with band energies (38 atoms, 12 k-points, bands at 3 k-points): 5.1 min on 16 vCPUs (Intel Xeon).", "Our DFT code, r²SCAN single point with band energies (38 atoms, 60 k-points, bands at 4 k-points): 29 s on 16 vCPUs (AMD EPYC).", "Our DFT code, r²SCAN DFPT Γ-point phonons, permittivity and Born charges with their ground state (38 atoms, 3×3×3 k-mesh, further k-points of its own for the field's response): 4.9 min on 16 vCPUs (AMD EPYC).", "pydefect, finite-size charge corrections, 31 runs: 2 to 5 s each on 4 vCPUs, summing to 91 s.", "Its runs, timed or not, include those on the perfect crystal, and the semilocal search for the defect's structures."]}}